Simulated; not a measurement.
{"formula": "Ca4CuAu3", "space_group": "Pmm2", "property": "Mössbauer parameters", "of": {"nucleus": "197Au"}, "method": {"name": "r²SCAN", "program": "dft", "known_error": "Those of linear gold(I) were 11 to 38% too small, and those of square-planar gold(III) up to 1.9 mm/s off, most of all where the measured one is near zero."}, "notes": ["Spin–orbit coupling is left out, which can move the gradients at and beside Au. In our tests it moved some heavy elements' by next to nothing, and Bi's in Bi₂Se₃ by over half.", "Where the asymmetry is near 1, the signs and Vzz's axis say little.", "The line was fitted to shifts from −1.47 to +2.45 mm/s, so one outside that range may be further off."], "structure": {"cell": {"a": 4.061, "b": 4.485, "c": 10.937}, "sites": [["Ca", "1a", 0, 0, 0], ["Ca", "1b", 0, 0.5, 0.285], ["Ca", "1c", 0.5, 0, 0.5024], ["Ca", "1d", 0.5, 0.5, 0.7817], ["Cu", "1a", 0, 0, 0.7059], ["Au", "1b", 0, 0.5, 0.576], ["Au", "1c", 0.5, 0, 0.2232], ["Au", "1d", 0.5, 0.5, 0.0601]], "relaxed_in": "r²SCAN", "starting_structure": "a calculated one from the Alexandria database"}, "values": {"sites": {"Au1": {"isomer_shift_mm_per_s": null, "quadrupole_splitting_mm_per_s": 2.0, "Vzz_1e21_V_per_m2": 16.8, "asymmetry": 0.88, "Vzz_axis": "along a"}, "Au2": {"isomer_shift_mm_per_s": null, "quadrupole_splitting_mm_per_s": 1.53, "Vzz_1e21_V_per_m2": 13.9, "asymmetry": 0.49, "Vzz_axis": "along a"}, "Au3": {"isomer_shift_mm_per_s": null, "quadrupole_splitting_mm_per_s": 1.5, "Vzz_1e21_V_per_m2": 13.6, "asymmetry": 0.46, "Vzz_axis": "along a"}}}, "ground_state": {"method": "r²SCAN", "program": "dft", "energy_above_hull_meV_per_atom": 22, "magnetic_order": "none"}, "notes_on_the_results": {"notes": ["The parameters are for atoms at rest. Velocities are for the γ ray of 77.3 keV. The splitting has the sign of eQVzz, for the ground level's tabulated quadrupole moment Q of +547 mb (Stone, IAEA, INDC(NDS)-0833, 2021). A site's number counts its element's sites in the structure's order.", "At Au1 the isomer shift comes out as +6.74 mm/s.", "At Au2 the isomer shift comes out as +6.57 mm/s.", "At Au3 the isomer shift comes out as +6.51 mm/s.", "By Löwdin's projections in the DFT code, Au1's d orbitals hold 9.70 electrons, and dxy + dx²−y² − (dxz + dyz)/2 − dz² is −0.01, with z along the axis of Vzz; Au2's d orbitals hold 9.71 electrons, and dxy + dx²−y² − (dxz + dyz)/2 − dz² is −0.01, with z along the axis of Vzz; Au3's d orbitals hold 9.71 electrons, and dxy + dx²−y² − (dxz + dyz)/2 − dz² is −0.01, with z along the axis of Vzz. These counts move charge from anions to cations, so they compare only between sites with like neighbours, and to about 0.03 electron. A positive imbalance makes Vzz more positive, but uneven p orbitals, which aren't counted, often outweigh it.", "The isomer shift is against a source in Pt, from the density at the nucleus by a straight line that is fitted to the measured shifts of 12 sites. It misses those by nearly a fifth of their range, so the shift isn't given as a value."]}, "run_times": {"this_property": ["r²SCAN single point with electric field gradients (8 atoms, 1,920 k-points): 4.5 min on 4 vCPUs (Intel Xeon).", "r²SCAN single point with electric field gradients on a coarser k-mesh as a check (8 atoms, 880 k-points): 2.7 min on 4 vCPUs (Intel Xeon).", "r²SCAN single point (8 atoms, 432 k-points): 54 s on 4 vCPUs (AMD EPYC).", "Together these used 32 vCPU-minutes."]}}